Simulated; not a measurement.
{"formula": "MgAg2", "space_group": "Cmcm", "property": "electric field gradients and quadrupole couplings", "method": {"name": "r²SCAN", "program": "dft", "known_error": "In our tests on 74 crystals, 83 quadrupole couplings of various elements lay typically 10% from the measured ones, and within 25% four times in five, though small ones can be far off."}, "notes": ["The gradients are for atoms at rest. Vzz is the tensor's principal value of largest size. A coupling is the size of eQVzz/h, for the isotope's tabulated quadrupole moment Q (Stone, IAEA, INDC(NDS)-0833, 2021)."], "caution": "Some of these results are doubtful; see the notes after them.", "structure": {"cell": {"a": 8.9, "b": 4.949, "c": 4.818}, "sites": [["Mg", "4c", 0, 0.201, 0.25], ["Ag", "8g", 0.1662, 0.6902, 0.25]], "relaxed_in": "r²SCAN", "starting_structure": "a calculated one from the Materials Project"}, "values": {"sites": {"Mg": {"Vzz_1e21_V_per_m2": 0.08, "asymmetry": 0.1, "Vzz_axis": "along a (towards a neighbouring Ag)", "isotope": "25Mg", "quadrupole_coupling_size_MHz": 0.372, "highest_NQR_line_MHz": 0.111}, "Ag": {"Vzz_1e21_V_per_m2": -0.84, "asymmetry": 0.94}}}, "ground_state": {"method": "r²SCAN", "program": "dft", "energy_above_hull_meV_per_atom": 13, "magnetic_order": "none"}, "notes_on_the_results": {"notes": ["At Mg, a coarser mesh of k-points changes the gradient by 22%.", "At Ag, a coarser mesh of k-points may change the gradient by up to a quarter, or by 0.04 × 10²¹ V/m² where it is small.", "Where the asymmetry is near 1, Vzz's sign and axis say little."]}, "run_times": {"this_property": ["r²SCAN single point with electric field gradients (6 atoms, 3,888 k-points): 15 s on 16 vCPUs (AMD EPYC).", "r²SCAN single point with electric field gradients (6 atoms, 1,800 k-points): 28 s on 4 vCPUs (AMD EPYC).", "Together these used 5.9 vCPU-minutes."]}}